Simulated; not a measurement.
{"formula": "Zr2NiRuBi2", "space_group": "I-42d", "property": "Bader charges", "method": {"name": "r²SCAN, with Bader's analysis of the density", "program": "our DFT code", "known_error": "In our tests on over 100 crystals, our DFT code's and VASP's mean charges of an element differed by 0.01 e in the median, and by about 0.3 e at most, in perchlorates, where our DFT code's match a calculation with all the electrons."}, "notes": ["A Bader charge is not an oxidation state: in a salt it's usually smaller, and in an alloy it also counts how the atoms share the space.", "Our own script averages the atoms' charges, and gives any maximum of the density on a bond between two like atoms of a non-metal or metalloid to those atoms.", "The values leave out spin–orbit coupling.", "The remaining notes are on the crystal's structure and ground state.", "Without spin–orbit coupling, the gap in r²SCAN of a compound of Pb, Bi or Po can be far wider than the real one, as it is in PbTe and Bi₂Te₃."], "structure": {"cell": {"a": 6.333, "c": 12.638}, "sites": [["Zr", "8d", 0.2538, 0.25, 0.125], ["Ni", "4a", 0, 0, 0], ["Ru", "4b", 0, 0, 0.5], ["Bi", "8d", 0.7592, 0.25, 0.125]], "relaxed_in": "r²SCAN", "starting_structure": "a calculated one from the Open Quantum Materials Database"}, "values": {"mean_charges_e": {"Zr": 1.52, "Ni": -0.88, "Ru": -1.27, "Bi": -0.45}, "mean_basin_volumes_Å3": {"Zr": 15.7, "Ni": 17.1, "Ru": 22.3, "Bi": 27.9}}, "ground_state": {"method": "r²SCAN", "program": "our DFT code", "energy_above_hull_meV_per_atom": 0, "magnetic_order": "none"}, "run_times": {"this_property": ["Our DFT code, r²SCAN single point with Bader charges (12 atoms, 147 k-points): 32 s on 4 vCPUs (AMD EPYC)."]}}